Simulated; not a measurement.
{"step": "SiF4* → SiF3* + F*", "face": "Ti₅Si₃(0001)", "about": "Part of a network of reactions for the thermal atomic layer deposition of Ti5Si3 on itself. The slab was cut from the crystal at rev-vdW-DF2's lattice (a = 7.444, c = 5.105 Å), and is 7.7 Å thick, with its lowest 53% of atoms held and Si and Ti outermost. In rev-vdW-DF2 it had the lowest surface energy of 13 endings of 3 low-index faces that aren't polar, each in its smallest cell, at chemical potentials midway between those of the film's equilibria with its two neighbouring solids. It's a magnet in rev-vdW-DF2, with up to 0.3 μB on an atom, and the learned potentials that proposed its structures take no spin. In rev-vdW-DF2's tests of this slab with Cl, CO and an adatom, a finer k-mesh than the energies' moved an energy of adsorption by up to 0.005 eV (0.2%), and more held layers by 0.08 eV (3.8%), where the percentages are of those energies' mean size. The moments lie in the slab's held underside, and the calculated crystal has none. They vary by a few μB a cell with the method and the k-mesh, at little cost in energy. r²SCAN+rVV10 would make the clean slab a stronger magnet, and 10 meV an atom lower than without spin, but that state isn't used.", "method": "Plane-wave PAW DFT in our DFT code. rev-vdW-DF2 made the structures and vibrations, from starts that learned potentials proposed, and r²SCAN+rVV10, optB88-vdW and RPBE are single points on those structures. optB88-vdW is close kin to rev-vdW-DF2, so their agreement shows little, and RPBE has no dispersion, so it binds large fragments too weakly. A star marks what is adsorbed. Each fragment is alone in its cell on a clean face, where a film that grows is crowded and rough. Energies are electronic, with no zero-point energy unless they say so. The slab is Ti54Si36, with its lowest 48 atoms held, in a cell of 1.44 nm² by 25 Å, with a dipole correction. Its k-mesh is 2×2 shifted for structures and 3×3 shifted for energies, which are extrapolated from a Gaussian smearing of 0.2 eV. Each energy had a search for lower electronic states. rev-vdW-DF2's also tested for a magnet, and the other methods have spin only where it found one. Wavenumbers are with the slab held still, so by the reduced mass the stretch of a bond to one of its atoms is too low, by up to about half where that atom is much the lighter. Reactants and products are each at their lowest found, and apart, from runs that aren't among those timed here. For a metal complex that any cycle doses, a whole silane, H2, O2, O3 and N2O, that is only among the forms in which it lands from the gas. Free molecules and solids were relaxed in rev-vdW-DF2 too, in cells and meshes of their own, and each method has one cutoff for them and the slab. Atoms count as bonded within 1.22 times the sum of their covalent radii plus 0.1 Å, and hollows of different stacking aren't told apart.", "search": "The learned potential PET-MAD began 18 scans and 40 guesses with the bonds half made, and refined the lowest, which it also tried at 24 other places. Another learned potential climbed from 32 copies of the lowest tops. DFT tried 1 of the lowest paths, and a lower one may exist. Moves between sites and conformers are taken to be faster than the step. One calculator jumped between all these structures, which is the likely cause of any warning on its trajectory's energy.", "known_errors": ["Against 15 barriers of small molecules on Ru, Rh, Ir and NiAl, derived from measurements (three are those of functionals that match molecular beams, one of them RPBE), the mean absolute error was 0.41 eV (46% of the mean size) in rev-vdW-DF2, 0.50 (55%) in r²SCAN+rVV10, 0.35 (39%) in optB88-vdW and 0.16 (18%) in RPBE. On average rev-vdW-DF2 put the 7 from the gas 0.56 eV (77%) too low, the 5 splittings on the surface 0.29 eV (31%) too low and the 3 recombinations 0.28 eV (22%) too high. In rev-vdW-DF2, 29 differences between them of over 0.2 eV (0.87 on average) were 58% off, and 86% had the right sign. So rev-vdW-DF2 missed our pass mark (0.2 eV and 25%, with differences under 50% off and 85% right in sign). RPBE met it. Trends between faces are barely tested. No measured case had a halogen, a precursor or a large ligand, or was on Mo or a silicide.", "A random 162 steps were searched again on PET-MAD alone, about three times as hard and from another seed. In rev-vdW-DF2 its top was over 0.1 eV lower (about 14% of a typical barrier) in 24, and that much higher in 11. Only 10 of the lower ones were converged saddles that lead to the products, and those were at most 0.5 eV lower.", "As a test of the program alone, VASP made r²SCAN+rVV10 single points on the same structures for 1099 steps of smaller fragments without spin. Its barriers differed from our DFT code's by a mean 0.004 eV (0.6% of their mean size), and by at most 0.03."], "outcome": "The top is a saddle that was converged on DFT's forces, with a negative curvature along its mode. DFT relaxations from its two sides gave the structures before and after it. Those could stop at 0.05 eV/Å, so either may be a shelf and no true minimum.", "top_above_the_reactants_eV": {"rev-vdW-DF2": 0.1, "r²SCAN+rVV10": 0.17, "optB88-vdW": 0.1, "RPBE": 0.08, "range": "0.09 eV, 80% of their mean size (0.07 eV without RPBE)"}, "top_above_the_free_molecule_eV": {"rev-vdW-DF2": -1.37, "r²SCAN+rVV10": -1.46, "optB88-vdW": -1.39, "RPBE": -0.48, "range": "0.98 eV, 83% of their mean size (0.09 eV without RPBE)", "signs": "agree"}, "reaction_energy_eV": {"rev-vdW-DF2": -1.48, "r²SCAN+rVV10": -1.46, "optB88-vdW": -1.46, "RPBE": -1.35, "range": "0.13 eV, 9% of their mean size (0.02 eV without RPBE)", "signs": "agree"}, "rates": {"about": "By transition-state theory, at kT/h over the highest in free energy of the top and the two sides, with no tunnelling, diffusion or count of equivalent paths. Where two fragments meet, a constant is per site, and is to be multiplied by both coverages. The adsorbate's atoms vibrate harmonically on a rigid slab, with imaginary modes and those under 50 cm⁻¹ raised to that, which understates the entropy of what is loosely bound.", "°C": [200, 300, 400], "forward": {"rev-vdW-DF2_zero_point_change_to_the_top_eV": -0.02, "rev-vdW-DF2_prefactor_over_the_top_at_300_°C_per_s": "7.2e+12", "log10_rate_constant_per_s": {"rev-vdW-DF2": [12.0, 12.1, 12.3], "r²SCAN+rVV10": [11.2, 11.5, 11.8], "optB88-vdW": [12.0, 12.2, 12.3], "RPBE": [12.2, 12.4, 12.5], "range": [1.0, 0.9, 0.7], "range_without_RPBE": [0.8, 0.7, 0.5]}}, "backward": {"rev-vdW-DF2_zero_point_change_to_the_top_eV": -0.01, "rev-vdW-DF2_prefactor_over_the_top_at_300_°C_per_s": "3.8e+12", "log10_rate_constant_per_s": {"rev-vdW-DF2": [-4.2, -1.2, 0.8], "r²SCAN+rVV10": [-4.7, -1.7, 0.5], "optB88-vdW": [-4.0, -1.1, 1.0], "RPBE": [-2.5, 0.1, 2.0], "range": [2.2, 1.8, 1.5], "range_without_RPBE": [0.7, 0.6, 0.5]}}, "from_the_gas": {"about": "Of an ideal gas that is trapped at every collision, and then either leaves or takes this step, on 15 sites a nm².", "collisions_per_site_and_s_at_10_Pa": [7900.0, 7200.0, 6600.0], "log10_chance_per_collision": {"rev-vdW-DF2": [0.0, 0.0, 0.0], "r²SCAN+rVV10": [0.0, 0.0, 0.0], "optB88-vdW": [0.0, 0.0, 0.0], "RPBE": [0.0, -0.1, -0.3], "range": [0.0, 0.1, 0.3], "range_without_RPBE": [0.0, 0.0, 0.0]}}}, "in_rev-vdW-DF2": {"apart": {"SiF4*": "F to 1 Ti (×3); Si to 3 Ti", "F*": "F to 3 Ti", "SiF3*": "Si to 3 Ti; F to 1 Ti (×2)"}, "along_the_path": {"before": {"eV_against_the_top_on_the_structures_mesh": -0.11, "parting_Si2–F3_Å": 1.79, "bonded": "F to 1 Ti (×3); Si to 3 Ti"}, "top": {"eV_against_the_top_on_the_structures_mesh": 0.0, "parting_Si2–F3_Å": 2.19, "bonded": "F to 1 Ti (×3); Si to 3 Ti"}, "after": {"eV_against_the_top_on_the_structures_mesh": -0.1, "parting_Si2–F3_Å": 2.73, "bonded": "F to 1 Ti (×3); Si to 3 Ti"}}, "at_the_top": {"bonds_to_the_slab_Å": {"F1–Ti(s)": [2.15], "Si2–Ti(s)": [2.65, 2.67, 2.87], "F3–Ti(s)": [1.89], "F5–Ti(s)": [2.25]}, "own_bonds_Å": {"F1–Si2": 1.72, "Si2–F3": 2.19, "Si2–F4": 1.6, "Si2–F5": 1.69}, "bader_charge_e": -1.32, "bader_charges_e": {"F1": -0.85, "Si2": 1.93, "F3": -0.71, "F4": -0.82, "F5": -0.86}, "work_function_eV": {"clean": 4.54, "with_it": 5.07}, "d_band_centre_of_the_bonded_atoms_when_clean_eV": 0.95, "moment_of_the_cell_μB": {"clean": 2.07, "with_it": 2.26}, "largest_move_of_a_slab_atom_Å": 0.24, "wavenumbers_cm-1": "112i 71 107 122 133 185 198 214 261 347 431 495 573 647 875", "structure_Å": "F1 0.00 0.00 2.00; Si2 1.20 -1.24 1.95; F3 1.68 -3.38 1.88; F4 0.93 -1.67 3.47; F5 2.65 -0.40 2.15; Ti(s) -0.19 -0.33 -0.12; Ti(s) 1.41 -3.09 0.04; Ti(s) 3.01 -0.32 -0.07"}}, "doubts": ["Some of these results are doubtful; see the notes after them."], "notes_on_the_results": {"doubts": ["SiF4* has no spin in r²SCAN+rVV10, which would make the slab a stronger magnet. Its energy includes rev-vdW-DF2's change with spin less the clean slab's, of -0.01 eV.", "SiF4* had the program's warning on its electronic state: unconfirmed state.", "F* has no spin in r²SCAN+rVV10, which would make the slab a stronger magnet. Its energy includes rev-vdW-DF2's change with spin less the clean slab's, of -0.04 eV.", "F* had the program's warning on its electronic state: changed order, unconfirmed state.", "SiF3* has no spin in r²SCAN+rVV10, which would make the slab a stronger magnet. Its energy includes rev-vdW-DF2's change with spin less the clean slab's, of -0.02 eV.", "SiF3* had the program's warning on its electronic state: unconfirmed state.", "The top has no spin in r²SCAN+rVV10, which would make the slab a stronger magnet. Its energy includes rev-vdW-DF2's change with spin less the clean slab's, of -0.01 eV.", "The top had the program's warning on its electronic state: unconfirmed state."]}, "run_times": ["a search for a fragment's poses with the learned potential PET-MAD (95 atoms): 1,346 s on 16 vCPUs (AMD EPYC).", "a search for a step's saddles with the learned potential PET-MAD (95 atoms): 470 s on 16 vCPUs (Intel Xeon).", "rev-vdW-DF2 search for a saddle and its ends in our DFT code, with the learned potential PET-MAD choosing the steps (95 atoms): 1,380 s on 16 vCPUs (AMD EPYC).", "rev-vdW-DF2 relaxation of a slab in our DFT code (90 atoms): 360 s on 16 vCPUs (AMD EPYC).", "rev-vdW-DF2 single point on a slab in our DFT code, with a search for lower electronic states, 5 runs (90 to 95 atoms): 38 to 9,352 s each on 16 vCPUs (AMD EPYC, Intel Xeon).", "r²SCAN+rVV10 single point on a slab in our DFT code, with a search for lower electronic states, 2 runs (90 to 95 atoms): 209 to 334 s each on 16 vCPUs (AMD EPYC, Intel Xeon).", "optB88-vdW single point on a slab in our DFT code, with a search for lower electronic states, 2 runs (90 to 95 atoms): 889 to 1,848 s each on 16 vCPUs (AMD EPYC, Intel Xeon).", "RPBE single point on a slab in our DFT code, with a search for lower electronic states, 2 runs (90 to 95 atoms): 1,175 to 1,660 s each on 16 vCPUs (AMD EPYC, Intel Xeon).", "searches for saddles and their ends with a learned potential, and not DFT (95 atoms): 28 s on one shared H100.", "rev-vdW-DF2 force constants of an adsorbate by finite differences in our DFT code (95 atoms): 2,451 s on 16 vCPUs (AMD EPYC)."]}